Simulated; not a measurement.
{"formula": "C5H7N3OS", "space_group": "P-1", "property": "band gap", "method": {"name": "HSE06, without phonons or spin–orbit coupling, but for the values that name the coupling", "program": "dft", "known_error": "In our tests on crystals of molecules or rare-gas atoms, HSE06's gap was 2 to 4.6 eV narrower than our G₀W₀'s and 3.8 narrower than one measured band gap, though 0.3 above one edge of absorption."}, "notes": ["HSE06's band edges were sought on its k-mesh, at points where the ground state's bands lie at or near their edges, and where its own levels pointed to a narrower gap. So a place that symmetry doesn't fix is usually taken from those bands, and is only rough.", "Coordinates of k are in the reciprocal axes of the conventional cell."], "caution": "The crystal's structure or ground state is in some doubt; see the notes after the results.", "values": {"band_gap_eV": 5.05, "gap_type": "indirect", "valence_top_at": "zone-boundary point k = (0.5, 0, −0.5)", "conduction_bottom_at": "zone-boundary point k = (0, 0, 0.5)", "least_direct_gap_eV": 5.09, "least_direct_gap_at": "near k = (0.27, 0.02, −0.47)", "band_gap_with_spin_orbit_eV": 5.05}, "structure": {"cell": {"a": 5.108, "b": 7.947, "c": 8.671, "alpha": 98.43, "beta": 99.01, "gamma": 107.09}, "sites": [["C", "2i", 0.0119, 0.4543, 0.2733], ["C", "2i", 0.0961, 0.1886, 0.3764], ["C", "2i", 0.2223, 0.2514, 0.1346], ["C", "2i", 0.2895, 0.0768, 0.3553], ["C", "2i", 0.3215, 0.2761, 0.8905], ["H", "2i", 0.122, 0.8985, 0.6465], ["H", "2i", 0.0385, 0.5204, 0.8464], ["H", "2i", 0.1975, 0.94, 0.371], ["H", "2i", 0.1764, 0.5871, 0.6783], ["H", "2i", 0.1524, 0.2712, 0.4962], ["H", "2i", 0.3481, 0.6634, 0.3251], ["H", "2i", 0.4943, 0.1399, 0.4346], ["O", "2i", 0.2006, 0.6066, 0.3802], ["N", "2i", 0.1221, 0.3039, 0.2593], ["N", "2i", 0.2303, 0.3325, 0.0124], ["N", "2i", 0.3926, 0.2346, 0.7726], ["S", "2i", 0.3366, 0.0668, 0.1505]], "relaxed_in": "r²SCAN+rVV10", "starting_structure": "a measured one from the Crystallography Open Database"}, "ground_state": {"method": "r²SCAN+rVV10", "program": "dft", "energy_above_hull_meV_per_atom": 234, "band_gap_eV": 4.11, "magnetic_order": "none"}, "notes_on_the_results": {"notes": ["Spin–orbit coupling doesn't change the gap in r²SCAN on this structure, and so is taken not to change HSE06's.", "The remaining notes are on the crystal's structure and ground state.", "Its volume ends 8% smaller and its cell's a ends 8% shorter than in the measured structure from which it began. The calculation leaves out thermal and zero-point expansion."]}, "run_times": {"this_property": ["HSE06 single point with band energies (34 atoms, 16 k-points, bands at 6 k-points): 19 s on 16 vCPUs (Intel Xeon).", "r²SCAN single point, 2 runs (34 atoms): 7 s (36 k-points) and 19 s (128 k-points) on 16 vCPUs (Intel Xeon).", "r²SCAN single point with band energies, 3 runs (34 atoms, 36 k-points): from 6 s (bands at 15 k-points) to 19 s (bands at 60 k-points) on 16 vCPUs, summing to 32 s.", "r²SCAN+SOC single point with band energies (34 atoms, 36 k-points, with a search for the band edges over many further k-points): 26 s on 16 vCPUs (Intel Xeon).", "Together these used 27 vCPU-minutes.", "Of these, the runs added for a study of the band edges with spin–orbit coupling (methods run: r²SCAN, r²SCAN+SOC) used 22 vCPU-minutes.", "A calculation may also rest on runs that weren't added for it."]}}